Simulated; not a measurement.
{"title": "Next cycle's ligand exchange, on α-cristobalite SiO₂(101) with 4.9 single silanols per nm²: first InMe₃ binds at O–H and loses Me as CH₄; then H₂O replaces the grafted group's Me with OH, releasing CH₄ (twice); and in this step GaMe₃ binds at the grafted group's O–H and loses Me as CH₄", "sort": "next cycle's ligand exchange", "process": "Steps of this sort occur in a precursor's half-cycle of atomic layer deposition. These molecules and this surface are one of many combinations that were calculated for comparison, and need not be a working process.", "equation": "In–O–H* + GaMe₃ → In–O–GaMe₂* + CH₄", "notation": "A star marks what is bound to the surface. The atoms before a grafted atom count the surface's hydrogens that its ligands have taken, and it may be bonded to more. Me is methyl.", "surface": "α-cristobalite SiO₂(101) with 4.9 single silanols per nm², carrying the product of O–H* + InMe₃ → O–InMe₂* + CH₄, and then of O–InMe₂* + H₂O → O–InMe(OH)* + CH₄, and then of O–InMe(OH)* + H₂O → O–In(OH)₂* + CH₄. Its In atom is bonded to one O and one OH of the face's own", "molecules": ["InMe₃, trimethylindium (TMIn)", "H₂O, water", "GaMe₃, trimethylgallium (TMGa)", "CH₄, methane"], "series": [{"series": "on α-cristobalite SiO₂(101) with 4.9 single silanols per nm²: first InMe₃ binds at O–H and loses Me as CH₄; then H₂O replaces the grafted group's Me with OH, releasing CH₄ (twice); and in this step MMe₃ binds at the grafted group's O–H and loses Me as CH₄", "what_changes": "the central atom M", "here": "Ga"}, {"series": "on α-cristobalite SiO₂(101) with 4.9 single silanols per nm², at a grafted M–OH: GaMe₃ binds at O–H and loses Me as CH₄", "what_changes": "the hydroxide or amide that is grafted beneath", "here": "In(OH)₂"}], "method": {"slab": "The slab was cut from the bulk crystal, with two sheets of tetrahedra. Its lowest layers are held at the bulk's places, and their cut bonds are capped with H. Its top was annealed with the learned potential PET-MAD-S 1.6, and r²SCAN+rVV10 then chose among several forms. The cell has r²SCAN+rVV10's own lattice constants. For this record DFT relaxed all but the 40 held atoms of the slab's 116 (InSi₃₂H₁₇O₆₆), in a periodic cell of 12.86 by 12.86 Å at 99° (1.63 nm²) that is 27.5 Å high. Any DFT that went into making the slab beforehand, as for its lattice constants, was done in our DFT code, another plane-wave PAW code.", "dft": "Plane-wave PAW DFT in VASP 6.6.1, with a cutoff of 500 eV, the Γ point alone, Gaussian smearing of 0.01 eV and a dipole correction. Each gas is one molecule in a box, at the same cutoff. The PAW datasets are VASP's C_GW_new, Ga_d, H_GW, In_d, O_GW_new and Si, whose projectors are applied in real space on slabs. Structures were converged on r²SCAN+rVV10's own forces, to 0.03 eV/Å unless a doubt says otherwise, by our optimiser, in which a learned potential only chooses the next point. Each energy is then a single point from a fresh start, with its total moment held at a whole number. Where a closed shell on a slab had orbitals that polarise easily, or a narrow gap, a start with opposed moments was tried too, and a triplet if that won, if the gap was narrow or, in r²SCAN+rVV10, if one atom had filled and empty levels close together. A molecule with a small gap was tried at other total moments. Other methods began from r²SCAN+rVV10's moments, and on a slab kept an open shell's total. The lowest state is given, and that search can miss a lower one. The values in HSE06-D3(BJ), rev-vdW-DF2 and RPBE are such single points on r²SCAN+rVV10's structures, and not those methods' own minima or saddles. RPBE has no dispersion term, so can put a state that dispersion binds, as it does a large adsorbed molecule, far too high. Short launches in RPBE start each run, seed its spins, and print the charges of r²SCAN+rVV10's orbitals, which they then hold still. Their energies and forces, of which VASP can warn, aren't used.", "search": "Paths were searched with the potential PET-MAD (PET-MAD-S 1.6, learned from r²SCAN without spin), with D3(BJ) added. From 4 choices of reacting atoms it relaxed 224 poses with the bonds half made, tried to climb from 32 of them to saddles, and drove the bonds from 20 other starts, and found 52 paths, repeats included. A second learned potential made 169 further searches for saddles and relaxed 200 poses of the adsorbed gas. The path that is given began as the second potential's proposal. 6 of the lowest paths were then tried in DFT. The record gives one that runs downhill from the gas if there is one, and otherwise the lowest, preferring those without side reactions. Each saddle has a negative curvature in DFT, and was followed down on both sides. A lower path, or another reaction altogether, may exist. Any barrier between the gas and the path's start wasn't searched for in DFT.", "clusters": "A value “on a cluster” is the slab's in HSE06-D3(BJ), plus the named method's less HSE06-D3(BJ)'s on C3H20GaInO5Si2, which is cut from each structure around the reacting atoms, with H on its 7 cut bonds. A gas is its own cluster. Those runs are PySCF's, all-electron and scalar-relativistic (X2C), with density fitting and no counterpoise correction. The functionals are in x2c-TZVPPall with added diffuse functions, and the VV10 and rVV10 terms are evaluated on densities that were converged without them. Whatever the cluster leaves out, such as most of a molecule's binding by dispersion, stays the hybrid's. As a test of the cut, the change from r²SCAN+rVV10 to HSE06-D3(BJ) in the reaction energy differs by 0.07 eV between cluster and slab, or 5% of that value. In six other cases, ωB97M-V's values on a cluster lay a mean 0.07 eV (6%) from its values on the whole slab in our DFT code, mostly binding more, and 0.19 eV (25%) for one adsorption.", "zero_point_terms": "They are harmonic, from the vibrations of 16 atoms at and around the reacting bonds, with all the others held. Each is for r²SCAN+rVV10's own states, and needn't suit a method whose value is between others. DFT's are from central differences of 0.03 Å, which soften the turning of an X–H, so that a free H₂'s or HF's reads up to about 200i cm⁻¹. "}, "known_errors": ["This sort of step missed our check against measurements. Against 4 measured apparent activation energies, of silanes with silica's OH and of water with Al–CH₃, with zero-point terms added, r²SCAN+rVV10 was off by 0.27 eV on average (31% of their mean size), and too low in 2. On the same structures the error was 0.26 eV (30%) in HSE06-D3(BJ), 0.28 eV (33%) in rev-vdW-DF2, 0.48 eV (56%) in RPBE. Of 5 differences over 0.3 eV between those cases, r²SCAN+rVV10 had the right sign in 3, and was off by 0.45 eV (55%) on average. One reference was measured in supercritical CO₂, and one is our slope through two measured rates. No barrier of a metal precursor, or on a nitride, was checked. As a rough test of energies, one molecule's ligand exchanges in r²SCAN+rVV10 released this share of a whole cycle's measured heat, which includes the film's condensation: 72% for Al₂O₃. These checks, and any counts of repeated searches, are from calculations in our DFT code, another code. On our DFT code's structures for 81 cases, VASP's barriers and energies differed from that code's by a mean 0.016 eV in r²SCAN+rVV10 (1.4% of their mean size), by 0.009 eV or less in HSE06-D3(BJ) and RPBE (under 1%), and by 0.031 eV in rev-vdW-DF2 (3%). In the 38 quickest of 64 cases that were repeated whole, r²SCAN+rVV10's values differed by a median 0.013 eV (1%). But three of those searches ended with another path or site, and had values up to fourfold, or 1.5 eV, apart.", "In 97 random steps of this kind, searched with one potential, a second search with twice the tries found a path more than 0.1 eV lower, or one with no barrier, in 16, where barriers averaged 0.9 eV. Three slower ones hadn't ended, and neither search can find a mechanism that wasn't among its routes.", "In our DFT code, a finer k-mesh moved barriers and reaction energies by under 0.01 eV on average (under 1%), and by 0.17 eV at most.", "Energies are electronic ones, extrapolated to no smearing, with no zero-point, thermal or entropy terms and no spin–orbit coupling. They hold for this slab and coverage, and the slab's size wasn't varied for this case."], "doubts": ["Some of these results are doubtful; see the notes after them."], "reacting_bonds": {"site_and_mechanism": "at an OH bonded to one In, with that group's own hydrogen", "bonds_to_form": ["H113–C122", "Ga117–O111"], "bonds_to_break": ["O111–H113", "Ga117–C122"]}, "outcome": "One saddle was found on the path.", "values": [{"quantity": "barrier, for a later part of the step"}, {"quantity": "saddle's energy from the gas, for a later part of the step"}, {"quantity": "reverse barrier, for a part of the step"}, {"quantity": "adsorption energy", "definition": "The energy of the adsorbed complex less that of the reactants apart. It's negative where the gas binds, before it reacts. Only places near the reacting sites were searched.", "eV": {"r²SCAN+rVV10": -1.06, "HSE06-D3(BJ)": -0.97, "rev-vdW-DF2": -0.83, "RPBE": -0.12, "ωB97M-V on a cluster": -0.99}, "agreement": "The slab's 3 methods with dispersion agree on the sign, and span 0.23 eV, or 22% of r²SCAN+rVV10's value. RPBE, without dispersion, has the same sign as r²SCAN+rVV10.", "zero_point_term_to_add_eV": {"r²SCAN+rVV10": 0.06}}, {"quantity": "reaction energy", "definition": "The energy of the products apart less that of the reactants apart. It's negative where the step releases energy. The surface after was relaxed from this path's end, and may not be in its lowest form.", "eV": {"r²SCAN+rVV10": -1.29, "HSE06-D3(BJ)": -1.21, "rev-vdW-DF2": -1.17, "RPBE": -0.65, "ωB97M-V on a cluster": -1.28}, "agreement": "The slab's 3 methods with dispersion agree on the sign, and span 0.12 eV, or 9% of r²SCAN+rVV10's value. RPBE, without dispersion, has the same sign as r²SCAN+rVV10.", "zero_point_term_to_add_eV": {"r²SCAN+rVV10": 0.04}}, {"quantity": "reaction energy to the lowest product found", "definition": "The same equation's energy, to the lowest product of a separate search over sites and conformers, which a learned potential proposed and DFT relaxed. No path to that product was calculated. This case's series take this value. Its route or site, before it relaxed: at an OH on In, relaxed from the form that AlMe₃'s search found, with the protons on and beside the graft free to move. In it O97 is bonded to H115 and Si73; O104 is bonded to Si81 and In110; O105 is bonded to H112 and Si82; O111 is bonded to H113 and In110; H112 is bonded to O105; H113 is bonded to O111; O114 is bonded to H116, Ga117 and In110; H115 is bonded to O97; H116 is bonded to O114; Ga117 is bonded to C126, C122, O114 and O98.", "eV": {"r²SCAN+rVV10": -2.4, "HSE06-D3(BJ)": -2.31, "rev-vdW-DF2": -2.23, "RPBE": -1.6}, "agreement": "The slab's 3 methods with dispersion agree on the sign, and span 0.17 eV, or 7% of r²SCAN+rVV10's value. RPBE, without dispersion, has the same sign as r²SCAN+rVV10."}, {"quantity": "reaction energy before anything leaves", "definition": "The energy of the path's end less that of the reactants apart.", "eV": {"r²SCAN+rVV10": -1.49, "HSE06-D3(BJ)": -1.39, "rev-vdW-DF2": -1.32, "RPBE": -0.6, "ωB97M-V on a cluster": -1.48}, "agreement": "The slab's 3 methods with dispersion agree on the sign, and span 0.17 eV, or 11% of r²SCAN+rVV10's value. RPBE, without dispersion, has the same sign as r²SCAN+rVV10.", "zero_point_term_to_add_eV": {"r²SCAN+rVV10": 0.07}}, {"quantity": "desorption energy of what leaves", "definition": "The energy of the products apart less that of the path's end. It includes the surface's relaxation afterwards, and no barrier to it was searched for.", "eV": {"r²SCAN+rVV10": 0.2, "HSE06-D3(BJ)": 0.18, "rev-vdW-DF2": 0.14, "RPBE": -0.06, "ωB97M-V on a cluster": 0.2}, "agreement": "The slab's 3 methods with dispersion agree on the sign, and span 0.06 eV, or 30% of r²SCAN+rVV10's value. RPBE, without dispersion, has the opposite sign to r²SCAN+rVV10.", "zero_point_term_to_add_eV": {"r²SCAN+rVV10": -0.03}}], "notes": ["In the search for the lowest product the protons around the graft could move. So its bridging O usually keeps an H, with a neighbouring group having lost one instead, and the graft can gain a further bond to the surface. The equation shows neither.", "No rate is given, since the barrier or the vibrations that were calculated don't support one.", "HSE06-D3(BJ)'s exact exchange is on VASP's coarser grid (PRECFOCK = Fast). "], "states": {"about": "All of these are r²SCAN+rVV10's, unless a key names another method. An atom's number is its place in the cell, and a bonded neighbour is any atom within about 1.3 times the sum of the covalent radii, which at a saddle can be a mere contact. Energies count from the surface before the step, with any arriving gas far away. An imaginary wavenumber is from DFT's curvature along a direction that the optimiser's model gave, so its size is roughly a lower limit. Stiff vibrations are the harmonic ones above 1300 cm⁻¹, of the atoms around the reacting bonds alone. A slab's gap and edges are those of the whole thin slab at its k-points, surface states and underside included, so they aren't the material's own. Where a molecule has no bound empty level, its LUMO is a state of its box. The dipole is the whole cell's, and is positive where its positive end is on top. Bader's charges are from VASP's smooth valence density, in basins that critic2 found, and in tests lay up to 0.23 e from those of our DFT code (about 6% of Si's, and 10% of H's). ", "in_order": [{"state": "the surface before the step", "is": "a minimum", "lengths_Å": {"O111–H113": 0.96}, "stiff_vibrations_per_cm": [3817], "bonded_neighbours_Å": {"O111": "H113 0.96, In110 2.00", "H113": "O111 0.96"}, "bader_charges_e": {"O111": -1.25, "H113": 0.64}, "gap_eV": {"r²SCAN+rVV10": 5.02, "HSE06-D3(BJ)": 6.17}, "band_edges_from_the_vacuum_eV": {"r²SCAN+rVV10": {"highest_filled": -7.62, "lowest_empty": -2.6}, "HSE06-D3(BJ)": {"highest_filled": -8.52, "lowest_empty": -2.35}}, "dipole_e_Å": 0.24}, {"state": "the arriving gas", "is": "a molecule of GaC₃H₉", "lengths_Å": {"Ga117–C122": 1.96}, "bonded_neighbours_Å": {"Ga117": "C118 1.96, C126 1.96, C122 1.96", "C122": "H124 1.09, H125 1.09, H123 1.10, Ga117 1.96"}, "bader_charges_e": {"Ga117": 1.25, "C122": -0.36}, "homo_lumo_gap_eV": {"r²SCAN+rVV10": 5.4, "HSE06-D3(BJ)": 6.14}}, {"state": "the adsorbed complex", "is": "a minimum off the path, the lowest that was found with the gas whole, which may lie at another site", "energy_eV": -1.06, "lengths_Å": {"Ga117–C122": 2.0, "Ga117–O114": 2.06, "Ga117–In110": 3.35}, "bonded_neighbours_Å": {"In110": "O111 2.00, O98 2.00, O114 2.03, O104 2.24", "O114": "H116 0.97, In110 2.03, Ga117 2.06", "Ga117": "C126 1.96, C122 2.00, C118 2.02, O114 2.06", "C122": "H123 1.10, H124 1.10, H125 1.10, Ga117 2.00"}, "bader_charges_e": {"In110": 1.93, "O114": -1.27, "Ga117": 1.35, "C122": -0.42, "sum over the atoms from the gas": -0.02}, "gap_eV": {"r²SCAN+rVV10": 3.7, "HSE06-D3(BJ)": 4.6}, "dipole_e_Å": -0.06, "other_bonds_since_the_reactants": "O114–Ga117 formed"}, {"state": "the path's start", "is": "a minimum", "energy_eV": -1.98, "lengths_Å": {"H113–C122": 3.38, "Ga117–O111": 1.97, "O111–H113": 0.96, "Ga117–C122": 5.42}, "bonded_neighbours_Å": {"O111": "H113 0.96, Ga117 1.97, In110 2.18", "H113": "O111 0.96", "Ga117": "C126 1.94, C118 1.96, O111 1.97, O105 2.09", "C122": "H123 1.09, H124 1.09, H125 1.09, In110 2.14"}, "bader_charges_e": {"O111": -1.27, "H113": 0.6, "Ga117": 1.46, "C122": -0.41, "sum over the atoms from the gas": 0.44}, "gap_eV": {"r²SCAN+rVV10": 5.01, "HSE06-D3(BJ)": 5.71}, "dipole_e_Å": 0.73, "other_bonds_since_the_reactants": "O105–Ga117 and In110–C122 formed, and O104–In110 parted"}, {"state": "the saddle", "is": "a saddle", "energy_eV": -0.4, "lengths_Å": {"H113–C122": 1.41, "Ga117–O111": 1.86, "O111–H113": 1.25, "Ga117–C122": 4.33}, "angles_deg": {"O111–H113–C122": 160, "Ga117–C122–H113": 5, "H113–O111–Ga117": 139, "C122–Ga117–O111": 18}, "imaginary_wavenumber_per_cm": 1396, "bonded_neighbours_Å": {"O111": "H113 1.25, Ga117 1.86, In110 2.05", "H113": "O111 1.25, In110 2.06", "Ga117": "O111 1.86, O105 2.24, C126 1.95, C118 1.95", "C122": "H125 1.09, H124 1.10, H123 1.10, In110 2.45"}, "bader_charges_e": {"O111": -1.26, "H113": 0.45, "Ga117": 1.47, "C122": -0.28}, "gap_eV": {"r²SCAN+rVV10": 3.95, "HSE06-D3(BJ)": 4.78}, "dipole_e_Å": 0.15, "other_bonds_since_the_reactants": "O105–Ga117 and In110–C122 formed"}, {"state": "the path's end", "is": "a minimum", "energy_eV": -1.49, "lengths_Å": {"H113–C122": 1.09, "Ga117–O111": 1.84, "O111–H113": 2.56, "Ga117–C122": 5.25}, "bonded_neighbours_Å": {"O111": "Ga117 1.84, In110 1.95", "H113": "C122 1.09", "Ga117": "O111 1.84, O105 2.30, C118 1.95, C126 1.96", "C122": "H124 1.09, H125 1.09, H123 1.09, H113 1.09"}, "bader_charges_e": {"O111": -1.22, "H113": 0.06, "Ga117": 1.47, "C122": 0.02}, "gap_eV": {"r²SCAN+rVV10": 3.79, "HSE06-D3(BJ)": 4.68}, "dipole_e_Å": 0.05, "other_bonds_since_the_reactants": "O105–Ga117 formed"}, {"state": "the surface after the step", "is": "a minimum", "lengths_Å": {"Ga117–O111": 1.84}, "bonded_neighbours_Å": {"O111": "Ga117 1.84, In110 1.95", "Ga117": "O111 1.84, O105 2.30, C118 1.95, C126 1.96"}, "bader_charges_e": {"O111": -1.22, "Ga117": 1.47}, "gap_eV": {"r²SCAN+rVV10": 3.67, "HSE06-D3(BJ)": 4.55}, "band_edges_from_the_vacuum_eV": {"r²SCAN+rVV10": {"highest_filled": -6.09, "lowest_empty": -2.41}, "HSE06-D3(BJ)": {"highest_filled": -6.7, "lowest_empty": -2.15}}, "dipole_e_Å": 0.03, "other_bonds_since_the_reactants": "O105–Ga117 formed"}, {"state": "the leaving gas", "is": "a molecule of CH₄", "lengths_Å": {"H113–C122": 1.09}, "bonded_neighbours_Å": {"H113": "C122 1.09", "C122": "H124 1.09, H113 1.09, H123 1.09, H125 1.09"}, "bader_charges_e": {"H113": -0.01, "C122": 0.06}, "homo_lumo_gap_eV": {"r²SCAN+rVV10": 9.67, "HSE06-D3(BJ)": 10.15}}]}, "structures": {"about": "Positions in Å of the reacting groups and the atoms that hold them, with the vacuum along +z. The slab is periodic in its plane, so two bonded atoms may be printed a cell apart. The minima and saddles are r²SCAN+rVV10's.", "the path's start": "O105 1.33 14.35 14.08; In110 1.61 10.67 15.52; O111 1.90 12.64 16.39; H113 1.29 12.71 17.14; Ga117 2.34 14.49 15.90; C118 1.05 15.54 16.93; H119 1.05 16.58 16.59; H120 1.28 15.54 18.00; H121 0.03 15.15 16.79; C122 0.06 9.61 16.56; H123 0.18 8.55 16.38; H124 -0.91 9.93 16.19; H125 0.12 9.80 17.64; C126 4.22 14.72 15.48; H127 4.34 14.89 14.41; H128 4.61 15.59 16.01; H129 4.79 13.83 15.75", "the saddle": "O105 1.33 14.58 14.18; In110 2.70 11.16 15.31; O111 2.55 12.94 16.30; H113 1.85 12.11 16.92; Ga117 2.61 14.78 16.01; C118 1.31 15.74 17.11; H119 1.08 16.71 16.67; H120 1.71 15.91 18.12; H121 0.39 15.16 17.20; C122 1.30 10.86 17.30; H123 0.77 10.10 16.71; H124 0.50 11.39 17.83; H125 1.92 10.35 18.05; C126 4.34 15.31 15.28; H127 4.50 14.86 14.29; H128 4.44 16.39 15.17; H129 5.13 14.96 15.94", "the path's end": "O105 1.33 14.60 14.22; In110 2.74 11.26 15.23; O111 2.39 12.82 16.35; H113 0.66 11.05 17.00; Ga117 2.74 14.60 16.04; C118 1.62 15.74 17.16; H119 1.44 16.70 16.67; H120 2.11 15.94 18.12; H121 0.66 15.26 17.36; C122 0.30 10.02 16.88; H123 0.35 9.71 15.83; H124 -0.75 9.98 17.19; H125 0.88 9.35 17.50; C126 4.48 14.96 15.22; H127 4.43 14.84 14.13; H128 4.82 15.98 15.41; H129 5.23 14.27 15.61"}, "notes_on_the_results": {"doubts": ["At the path's start Ga117–C122 parted already. No saddle was located for that, and one may lie higher.", "One of the potential's lowest adsorbed complexes reacted as DFT relaxed it, by this step or another, so there may be a way with no barrier, or a deeper well before the saddle.", "The barrier counts from a well 0.92 eV below the whole adsorbed gas, in which a ligand has passed to the surface (In110–C122 formed). It isn't that of a direct exchange.", "The prepared hydroxide is metastable. "]}, "run_times": ["search for the lowest product with the learned potential PET-MAD and D3(BJ), 4 runs (121 to 129 atoms): 449 to 578 s each on 16 vCPUs (AMD EPYC, Intel Xeon).", "first guesses at the step's saddles with the learned potential PET-MAD and D3(BJ), 4 runs (121 to 129 atoms): 348 to 639 s each on 16 vCPUs (AMD EPYC, Intel Xeon).", "relaxations with a learned potential, and not DFT, 5 runs (116 to 129 atoms): 27 to 59 s each on one shared H100.", "checks of the proposed structures with the learned potential PET-MAD and D3(BJ), 5 runs (121 to 129 atoms): 50 to 495 s each on 8 vCPUs (AMD EPYC, Intel Xeon).", "search for the step's paths with the learned potential PET-MAD and D3(BJ) (129 atoms): 3,384 s on 16 vCPUs (AMD EPYC).", "searches for saddles and their ends with a learned potential, and not DFT, 3 runs (129 atoms): 23 to 215 s each on one shared H100.", "relaxations with the learned potential PET-MAD and D3(BJ), 2 runs (124 atoms): 126 to 197 s each on 16 vCPUs (Intel Xeon).", "single points of a molecule or a capped cluster in HSE06-D3(BJ), ωB97M-V, r²SCAN+rVV10, in a triple-zeta basis, in PySCF, 3 runs (5 to 19 atoms): 13 to 154 s each on 8 vCPUs (AMD EPYC, Intel Xeon).", "single points of a molecule or a capped cluster in HSE06-D3(BJ), ωB97M-V, r²SCAN+rVV10, in a triple-zeta basis, in PySCF, 5 runs (27 to 32 atoms): 260 to 382 s each on 16 vCPUs (AMD EPYC, Intel Xeon)."]}